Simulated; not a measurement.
{"formula": "WMoTeSe3", "space_group": "P-6m2", "property": "refractive index and optical absorption", "method": {"name": "r²SCAN+rVV10 by independent particles, moved to HSE06's gap, without excitons, local fields, phonons or spin–orbit coupling", "program": "dft", "known_error": "In our tests on 54 crystals with direct gaps over 1.2 eV, it missed the refractive index measured below the gap by 3% on average, while Abbe numbers were about a quarter too high, and absorption near the edge was often only half the measured."}, "notes": ["Local fields would lower the index and the absorption most for light polarised perpendicular to its layers. In our tests on four layered semiconductors, that index less the one within the layers was 0.2 to 0.6 too high, so a large birefringence may be half the real one, and a small one many times too small or of the wrong sign. If p, d or f levels of W and Te form a band edge, spin–orbit coupling mixes them, which can brighten a weak or forbidden transition, though not one that parity forbids, and can shrink the spread between polarisations.", "The remaining notes are on the crystal's structure and ground state.", "Without spin–orbit coupling, a narrow gap in r²SCAN+rVV10 of a compound of Sb, Te, Hg or Tl can be too wide as well as too narrow."], "caution": "Some of these results are doubtful; see the notes after them.", "structure": {"cell": {"a": 3.356, "c": 26.845}, "sites": [["W", "2g", 0, 0, 0.2426], ["Mo", "1c", "1/3", "2/3", 0], ["Mo", "1d", "1/3", "2/3", 0.5], ["Te", "2g", 0, 0, 0.4304], ["Se", "2g", 0, 0, 0.0611], ["Se", "2h", "1/3", "2/3", 0.1813], ["Se", "2h", "1/3", "2/3", 0.304]], "relaxed_in": "r²SCAN+rVV10", "starting_structure": "a calculated one from the Alexandria database"}, "values": {"refractive_index_at_long_wavelengths": 3.66, "electronic_permittivity": 13.4, "refractive_index_at_589_nm": 4.17, "refractive_index_at_589_nm_by_polarisation": {"across c": 4.49, "along c": 3.53}, "birefringence_at_long_wavelengths": 0.772, "birefringence_at_589_nm": 0.954, "abbe_number": null, "onset_of_direct_absorption_at_1_per_μm_eV": 1.54, "onset_above_band_gap_eV": 0.66, "onset_of_direct_absorption_at_10_per_μm_eV": 1.78, "direct_absorption_at_589_nm_per_μm": 20, "efficiency_of_an_ideal_solar_cell_0.5_μm_thick_by_direct_absorption_percent": 15.2}, "ground_state": {"method": "r²SCAN+rVV10", "program": "dft", "energy_above_hull_meV_per_atom": 26, "magnetic_order": "none"}, "notes_on_the_results": {"notes": ["Every transition is moved up by 0.30 eV, which makes the least direct gap 1.04 eV, as in HSE06. The band gap in HSE06 is 0.88 eV, and without phonons nothing is absorbed between the two.", "The transition across r²SCAN+rVV10's least direct gap, at K, is forbidden or nearly so: its Kane energy 2|p|²/m is under 0.01 eV. The first transition at that point whose mean Kane energy is 1 eV or more lies 0.74 eV higher.", "Direct absorption that is under 1 per μm, but can still matter in a thick piece, begins at the least direct gap of 1.04 eV.", "Some polarisation reaches 1 per μm at 1.53 eV, and at 1.82 eV all of them do, a spread of 0.29 eV. By axis, it is first reached at 1.53 eV across c and 1.82 eV along c.", "Up to 8 eV, the mean ε₂, smoothed by 0.1 eV, has peaks of 8.2 at 2.2 eV, 16 at 3.2 eV and 15 at 5.0 eV.", "Light of 589 nm lies above the direct gap, so the index there is the real part of a complex one, which we haven't tested and which can change fast with the wavelength. The mean index doesn't rise from 656 nm to 486, where it is 4.36 and 4.36, so it has no Abbe number.", "Sunlight (AM1.5G) offers 52.1 mA/cm² above the band gap of 0.88 eV, of which a film 500 nm thick on a mirror, with no reflection at its front, absorbs 28.7 by direct transitions. With only the radiative loss of a perfect absorber with that gap, a film's efficiency would be 15.2%.", "Spin–orbit coupling, which is left out, narrows the least direct gap by 0.19 eV, and may move the onsets by as much.", "The onsets share the error of HSE06's gap. In our tests on 27 semiconductors to which it gave under 1 eV, HSE06 missed the measured gap by 0.2 eV on average."]}, "run_times": {"this_property": ["HSE06 single point with band energies (12 atoms, 64 k-points, bands at 5 k-points): 40 s on 16 vCPUs (AMD EPYC).", "HSE06 single point (12 atoms, 64 k-points): 30 s on 16 vCPUs (AMD EPYC).", "r²SCAN+rVV10 single point with independent-particle optics (12 atoms, 242 k-points, 162 bands, k·p interpolation between the k-points): 2.0 min on 4 vCPUs (AMD EPYC).", "r²SCAN+rVV10 single point with independent-particle optics (12 atoms, 242 k-points, 1 k-point for the optics, 38 empty bands): 81 s on 4 vCPUs (AMD EPYC).", "Together these used 32 vCPU-minutes."]}}